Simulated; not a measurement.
{"formula": "SrCd2Br6·8H2O", "space_group": "P2_12_12", "property": "band gap", "method": {"name": "HSE06, without phonons or spin–orbit coupling, but for the values that name the coupling", "program": "dft", "known_error": "In our tests on crystals other than halides to which it gave 4 to 6 eV, HSE06 missed 14 measured band gaps by 0.4 eV on average, nearly always too narrow, and 28 edges of absorption by as much, either way."}, "notes": ["Coordinates of k are in the reciprocal axes of the conventional cell."], "values": {"band_gap_eV": 4.33, "gap_type": "indirect", "valence_top_at": "zone-boundary point k = (0, 0, 0.5)", "conduction_bottom_at": "Γ", "least_direct_gap_eV": 4.47, "least_direct_gap_at": "Γ", "band_gap_with_spin_orbit_eV": 4.24}, "structure": {"cell": {"a": 4.09, "b": 24.381, "c": 8.686}, "sites": [["Sr", "2a", 0, 0, 0.1904], ["Cd", "4c", -0.0164, 0.3033, 0.3563], ["O", "2a", 0, 0, 0.4841], ["O", "2b", 0, 0.5, 0.01], ["O", "4c", 0.0128, 0.9113, 1.0159], ["O", "4c", 0.0017, 0.351, 0.8824], ["O", "4c", -0.0038, 0.5613, 0.7048], ["H", "4c", -0.0982, 0.973, 0.5525], ["H", "4c", -0.001, 0.5993, 0.7445], ["H", "4c", -0.0328, 0.5643, 0.5939], ["H", "4c", -0.0194, 0.5311, 0.08], ["H", "4c", 0.0213, 0.0898, 0.9052], ["H", "4c", 0.2036, 0.6391, 0.933], ["H", "4c", 0.0053, 0.3113, 0.8699], ["H", "4c", 0.1932, 0.8851, 1.0371], ["Br", "4c", 0.0319, 0.5854, 0.3089], ["Br", "4c", -0.0144, 0.2152, 0.847], ["Br", "4c", -0.0193, 0.1876, 0.4215]], "relaxed_in": "r²SCAN+rVV10", "starting_structure": "a calculated one from the Materials Project"}, "ground_state": {"method": "r²SCAN+rVV10", "program": "dft", "energy_above_hull_meV_per_atom": 0, "band_gap_eV": 3.68, "magnetic_order": "none"}, "notes_on_the_results": {"notes": ["The gap with spin–orbit coupling is HSE06's, less the 0.09 eV that the coupling takes from the gap in r²SCAN on this structure."]}, "run_times": {"this_property": ["HSE06 single point with band energies (66 atoms, 15 k-points, bands at 8 k-points): 69 s on 32 vCPUs (AMD EPYC).", "r²SCAN single point, 2 runs (66 atoms): 14 s (18 k-points) and 30 s (56 k-points) on 16 vCPUs (AMD EPYC).", "r²SCAN single point with band energies, 2 runs (66 atoms, 18 k-points): 28 s (bands at 16 k-points) and 54 s (bands at 37 k-points) on 16 vCPUs (AMD EPYC).", "r²SCAN+SOC single point with band energies (66 atoms, 18 k-points, with a search for the band edges over many further k-points): 5.4 min on 16 vCPUs (AMD EPYC).", "Together these used 2.6 vCPU-hours.", "Of these, the runs added for a study of the band edges with spin–orbit coupling (methods run: r²SCAN, r²SCAN+SOC) used 2.0 vCPU-hours.", "A calculation may also rest on runs that weren't added for it."]}}